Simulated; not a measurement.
{"formula": "LaFe2Ge2", "space_group": "I4/mmm", "property": "Bader charges", "method": {"name": "r²SCAN, with Bader's analysis of the density", "program": "our DFT code", "known_error": "In our tests on over 100 crystals, our DFT code's and VASP's mean charges of an element differed by 0.01 e in the median, and by about 0.3 e at most, in perchlorates, where our DFT code's match a calculation with all the electrons."}, "notes": ["A Bader charge is not an oxidation state: in a salt it's usually smaller, and in an alloy it also counts how the atoms share the space.", "Our own script averages the atoms' charges, and gives any maximum of the density on a bond between two like atoms of a non-metal or metalloid to those atoms.", "Electrons between the atoms, as in an electride, count as an atom's unless the density has a maximum there.", "The remaining notes are on the crystal's structure and ground state.", "r²SCAN puts the magnetic metals Cr, Fe and Co too low in energy beside many of their compounds, so one that has been made can seem unstable, most of all where that element is among its competing phases.", "r²SCAN can give a metal moments that are too large, or that the real one lacks, and can choose the wrong order."], "values": {"mean_charges_e": {"La": 1.48, "Fe": 0.2, "Ge": -0.94}, "mean_basin_volumes_Å3": {"La": 21.2, "Fe": 14.3, "Ge": 20.9}}, "structure": {"cell": {"a": 4.085, "c": 10.977}, "sites": [["La", "2a", 0, 0, 0], ["Fe", "4d", 0, 0.5, 0.25], ["Ge", "4e", 0, 0, 0.3788]], "relaxed_in": "r²SCAN", "starting_structure": "a calculated one from the Materials Project"}, "ground_state": {"method": "r²SCAN", "program": "our DFT code", "energy_above_hull_meV_per_atom": 43, "magnetic_order": "ferromagnetic"}, "run_times": {"this_property": ["Our DFT code, r²SCAN single point with Bader charges (5 atoms, 1,152 k-points, spin-polarised): 33 s on 4 vCPUs (AMD EPYC)."]}}